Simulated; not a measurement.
{"formula": "Ni2SiO4", "space_group": "Fd-3m", "property": "magnetic ground state among collinear orders", "method": {"name": "r²SCAN+U (U = 2.4 eV on Ni)", "program": "dft", "known_error": "On oxides and halides with a U in our tests, it told rightly whether a magnet has a net moment or is an antiferromagnet in 158 of 184, missed measured ordered moments by 0.3 μB on average, and gave an order to 10 of 11 that really have none."}, "notes": ["The moments are spins alone, and a site's is that within a sphere whose radius is about 0.4 of its atom's shortest bond.", "The measured crystal that matches it was made under high pressure, and may be only metastable at normal pressure.", "In our tests on oxides of divalent Mn or Ni, the gap in r²SCAN with a U was mostly too narrow, by up to 1.8 eV."], "caution": "Some of these results are doubtful; see the notes after them.", "structure": {"origin_choice": 2, "cell": {"a": 8.057}, "sites": [["Ni", "16c", 0, 0, 0], ["Si", "8b", 0.375, 0.375, 0.375], ["O", "32e", 0.2563, 0.2563, 0.2563]], "relaxed_in": "r²SCAN+U (U = 2.4 eV on Ni)", "starting_structure": "a measured one from the Crystallography Open Database"}, "values": {"magnetic_order": "antiferromagnetic", "kind_of_order_is_decided_in_this_method": true, "net_moment_μB_per_formula_unit": 0.0, "site_moments_μB": {"Ni": [1.7, -1.7], "O": [0.1, -0.1, 0.04, -0.04]}, "list_of_orders": [{"order": "the ground state's order (spins opposed in 1/3 of the Ni–Ni pairs at 2.85 Å and 2/3 at 4.93 Å)", "energy_meV_per_magnetic_atom": -2.0}, {"order": "spins opposed in 1/4 of the Ni–Ni pairs at 2.85 Å and half at 4.93 Å", "energy_meV_per_magnetic_atom": -1.4}, {"order": "parallel spins", "energy_meV_per_magnetic_atom": 0}, {"order": "spins opposed in 2/3 of the Ni–Ni pairs at 2.85 Å and 1/3 at 4.93 Å", "energy_meV_per_magnetic_atom": 1.6}]}, "ground_state": {"method": "r²SCAN+U", "program": "dft", "energy_above_hull_meV_per_atom": 0}, "notes_on_the_results": {"notes": ["By their coarse meshes of k-points, the list's energies can be several meV off.", "Spins are opposed in 1/3 of the Ni–Ni pairs at 2.85 Å. The spins form (100) layers 2.0 Å apart, two up and two down.", "This is the lowest state found from seven collinear starts. The list's distances and energies, per Ni, are from rougher runs with fewer k-points, on the structure relaxed from parallel spins. With the full k-points, and relaxed only where that promised a gain, this state lies 2.1 meV per Ni below parallel spins. The list leaves out further states, from +6.4 up."]}}